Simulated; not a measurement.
{"formula": "C9H21CuIN3", "space_group": "P-1", "property": "effective masses", "method": {"name": "r²SCAN+rVV10 without spin–orbit coupling or phonons, as the bare bands' conductivity masses, averaged over each edge's carriers at 300 K", "program": "The DFT code and BoltzTraP2 26.3.1"}, "notes": ["A carrier's mass is the harmonic mean over directions.", "The distance to the next band is the least at one k-point, among the states within 0.1 eV of the edge.", "A density-of-states mass gives the effective density of states at 300 K, and can lie under the conductivity mass where a band isn't parabolic.", "Spin–orbit coupling on its heavy atoms can change the masses markedly.", "Values are capped at 50 mₑ. A heavier mass is only rough, and the interpolation's noise can make it far too light.", "Coordinates of k are in the reciprocal axes of the conventional cell.", "The remaining notes are on the crystal's structure and ground state.", "r²SCAN binds monovalent Cu in halides too weakly against divalent Cu and the metal, by 0.3 to 0.5 eV for each Cu atom in our tests against measurement. So it makes the real CuCl, CuBr and CuI unstable, and halides with less Cu too stable.", "r²SCAN+rVV10 puts Cu's and Ag's filled d levels too high, so such a compound's gap is typically 0.6 to 1.1 eV too narrow, and can close."], "caution": "Some of these results are doubtful; see the notes after them.", "values": {"electron_mass_mₑ": 2.2, "electron_masses_by_direction_mₑ": {"at 14° from [110]": 1.5, "at 24° from [10−1]": 2.8, "at 25° from [1−10]": 3.3}, "electron_density_of_states_mass_mₑ": 3.0, "effective_density_of_conduction_states_at_300_K_per_cm3": 1.3e+20, "conduction_bottom_at": "near k = (0.2, −0.2, 0.13)", "distance_to_the_next_conduction_band_eV": 0.05, "hole_mass_mₑ": 45, "hole_masses_by_direction_mₑ": {"along b": 16, "at 15° from c": "over 50", "at 2° from the normal to the bc plane": "over 50"}, "hole_density_of_states_mass_mₑ": 15, "effective_density_of_valence_states_at_300_K_per_cm3": 1.4e+21, "valence_top_at": "zone-boundary point k = (0.5, −0.5, 0)", "distance_to_the_next_valence_band_eV": 0.55}, "structure": {"cell": {"a": 8.033, "b": 8.789, "c": 10.485, "alpha": 105.99, "beta": 97.24, "gamma": 112.32}, "sites": [["N", "2i", 0.0259, 0.1697, 0.3045], ["N", "2i", 0.1314, 0.1407, 0.7749], ["N", "2i", 0.2897, 0.9793, 0.8139], ["H", "2i", 0.0056, 0.166, 1.0025], ["H", "2i", 0.0395, 0.6911, 0.0734], ["H", "2i", 0.0231, 0.1423, 0.7153], ["H", "2i", 0.1303, 0.3966, 0.0853], ["H", "2i", 0.1558, 0.0735, 0.5075], ["H", "2i", 0.1997, 0.0408, 0.2713], ["H", "2i", 0.1735, 0.7575, 0.8689], ["H", "2i", 0.2038, 0.4749, 0.8133], ["H", "2i", 0.2747, 0.7235, 0.7287], ["H", "2i", 0.2658, 0.3046, 0.5546], ["H", "2i", 0.327, 0.2955, 0.2006], ["H", "2i", 0.3217, 0.2662, 0.9645], ["H", "2i", 0.3634, 0.4406, 0.3675], ["H", "2i", 0.3634, 0.5711, 0.9772], ["H", "2i", 0.3944, 0.1805, 0.5133], ["H", "2i", 0.4198, 0.4628, 0.8312], ["H", "2i", 0.4203, 0.8526, 0.8968], ["H", "2i", 0.481, 0.0095, 0.6911], ["H", "2i", 0.4924, 0.3155, 0.3412], ["H", "2i", 0.4204, 0.87, 0.13], ["H", "2i", 0.4507, 0.1999, 0.768], ["Cu", "2i", 0.0162, 0.3848, 0.4165], ["C", "2i", 0.0695, 0.2903, 0.9852], ["C", "2i", 0.1235, 0.9783, 0.7588], ["C", "2i", 0.2074, 0.1657, 0.3375], ["C", "2i", 0.2163, 0.2885, 0.9062], ["C", "2i", 0.2588, 0.1813, 0.4869], ["C", "2i", 0.288, 0.8194, 0.8274], ["C", "2i", 0.3072, 0.4597, 0.8805], ["C", "2i", 0.3564, 0.3132, 0.3096], ["C", "2i", 0.4596, 0.0861, 0.7843], ["I", "2i", 0.1731, 0.6884, 0.4024]], "relaxed_in": "r²SCAN+rVV10", "starting_structure": "a measured one from the Crystallography Open Database"}, "ground_state": {"method": "r²SCAN+rVV10", "program": "dft", "energy_above_hull_meV_per_atom": 108, "magnetic_order": "none"}, "notes_on_the_results": {"notes": ["Holes, whose edge lies at the zone-boundary point k = (0.5, −0.5, 0): 15.6 mₑ along b, 430 at 15° from c and 1200 at 2° from the normal to the bc plane, with a harmonic mean of 44.7. Their density-of-states mass, with all bands and valleys, is 14.8 mₑ. At the edge's own wavevector, the next band lies 0.58 eV lower. Among the states within 0.1 eV of the edge, that vertical distance falls to about 0.55 eV.", "The remaining notes are on the crystal's structure and ground state.", "Its volume ends 7% smaller than in the measured structure from which it began. The calculation leaves out thermal and zero-point expansion."], "on_the_method": {"known_error": "We have no test on crystals of molecules or on bands as narrow as its holes', whose masses depend strongly on the functional, and whose real carriers often hop as small polarons."}}, "run_times": {"this_property": ["r²SCAN+rVV10 single point with band energies, 6 runs (70 atoms, 18 k-points): from 13 s (bands at 1 k-point) to 1.8 min (bands at 320 k-points) on 16 vCPUs (Intel Xeon), summing to 7.0 min.", "BoltzTraP2, band interpolation and Boltzmann transport (70 atoms, 4 bands, 572 irreducible k-points): 4 s on 4 vCPUs (Intel Xeon).", "Together these used 1.9 vCPU-hours."]}}